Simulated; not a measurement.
{"formula": "TlSeO4", "space_group": "R-3", "property": "electric field gradients and quadrupole couplings", "method": {"name": "r²SCAN", "program": "dft", "known_error": "In our tests on 74 crystals, 83 quadrupole couplings of various elements lay typically 10% from the measured ones, and within 25% four times in five, though small ones can be far off."}, "notes": ["The gradients are for atoms at rest. Vzz is the tensor's principal value of largest size. A coupling is the size of eQVzz/h, for the isotope's tabulated quadrupole moment Q (Stone, IAEA, INDC(NDS)-0833, 2021). A site's number counts its element's sites in the structure's order.", "Spin–orbit coupling is left out, which can move the gradients at and beside Tl. In our tests it moved some heavy elements' by next to nothing, and Bi's in Bi₂Se₃ by over half.", "We haven't compared a gradient at Tl1 and Tl2 with measurement, so the known error doesn't cover it.", "The remaining notes are on the crystal's structure and ground state.", "The gap in r²SCAN is typically 20 to 30% too narrow, by our tests."], "structure": {"cell": {"a": 5.137, "c": 25.231}, "sites": [["Tl", "3a", 0, 0, 0], ["Tl", "3b", 0, 0, 0.5], ["Se", "6c", 0, 0, 0.2421], ["O", "6c", 0, 0, 0.3063], ["O", "18f", 0.0028, 0.3065, 0.7798]], "relaxed_in": "r²SCAN", "starting_structure": "a guess, made by putting other elements into another crystal's structure, and relaxing or resizing it with learned potentials"}, "values": {"sites": {"Tl1": {"Vzz_1e21_V_per_m2": 7.41, "asymmetry": 0.0}, "Tl2": {"Vzz_1e21_V_per_m2": -4.83, "asymmetry": 0.0}, "Se": {"Vzz_1e21_V_per_m2": -5.86, "asymmetry": 0.0}, "O1": {"Vzz_1e21_V_per_m2": 17.8, "asymmetry": 0.0, "Vzz_axis": "along c (towards a neighbouring Se)", "isotope": "17O", "quadrupole_coupling_size_MHz": 11.0, "highest_NQR_line_MHz": 3.3}, "O2": {"Vzz_1e21_V_per_m2": 17.1, "asymmetry": 0.41, "Vzz_axis": "towards a neighbouring Se", "isotope": "17O", "quadrupole_coupling_size_MHz": 10.6, "highest_NQR_line_MHz": 3.09}}}, "ground_state": {"method": "r²SCAN", "program": "dft", "energy_above_hull_meV_per_atom": 0, "magnetic_order": "none"}, "notes_on_the_results": {"notes": ["By Löwdin's projections, O1's p orbital along the axis of Vzz holds 1.34 electrons, and the two across it 1.77 each on average; O2's p orbital along the axis of Vzz holds 1.36 electrons, and the two across it 1.79 each on average. These counts move charge from anions to cations, so they compare only between sites with like neighbours, and to about 0.03 electron. In our tests such counts followed large changes of a gradient, but not always those of about 10%."]}, "run_times": {"this_property": ["r²SCAN single point with electric field gradients (12 atoms, 242 k-points): 25 s on 4 vCPUs (Intel Xeon).", "r²SCAN single point (12 atoms, 242 k-points): 30 s on 4 vCPUs (Intel Xeon).", "Together these used 3.7 vCPU-minutes."]}}